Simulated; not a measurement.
{"formula": "ErPdSb", "space_group": "F-43m", "property": "second-order optical susceptibility", "method": {"name": "r²SCAN perturbation theory to third order, for the electrons at low frequency with the ions held", "program": "Our DFT code, with our own scripts for the figures over directions", "known_error": "The error of these figures isn't known, since our tests against measurement counted no such run."}, "notes": ["The response has local fields but no excitons, and keeps r²SCAN's own gap, which is about 0.3 eV on its k-mesh, though a mesh can miss the band edges.", "A direction in square brackets is a lattice vector's.", "The values leave out spin–orbit coupling.", "The remaining notes are on the crystal's structure and ground state.", "Er is calculated as trivalent, with its 4f electrons held in the core, so their moment and levels are left out. Its PAW file is pslibrary's, regenerated with an added f projector that was set by agreement with VASP.", "The ground state's values with spin–orbit coupling are our DFT code's without it, plus the changes that VASP finds in r²SCAN, since our DFT code can't add it with our PAW files that hold 4f electrons in the core."], "caution": "Some of these results are doubtful; see the notes after them.", "structure": {"cell": {"a": 6.518}, "sites": [["Er", "4a", 0, 0, 0], ["Pd", "4c", 0.25, 0.25, 0.25], ["Sb", "4b", 0.5, 0.5, 0.5]], "relaxed_in": "r²SCAN", "starting_structure": "a calculated one from the Materials Project"}, "values": {"powder_d_pm_per_V": null, "largest_d_with_pump_and_harmonic_polarised_alike_pm_per_V": null}, "ground_state": {"method": "r²SCAN", "program": "our DFT code", "energy_above_hull_meV_per_atom": 0, "magnetic_order_without_4f_moments": "none"}, "notes_on_the_results": {"notes": ["This run failed a check, so its figures are only in these notes, as calculated, and aren't given as values. In r²SCAN the gap is only 0.27 eV, under our limit of 0.3 eV, below which a response of third order may be far off.", "d = χ⁽²⁾/2 in pm/V, with x, y and z along a, b and c: d₁₄ = −358, and symmetry gives the rest.", "Kurtz and Perry's root mean square over orientations, as for a powder, is 302 pm/V. With the pump and its harmonic polarised alike, d reaches 413 pm/V, along [111].", "The electrons' refractive index at low frequency is 3.981. Miller's ratio, the powder's d over the cube of the mean susceptibility of 14.8, is 0.092 pm/V. The run bounds its own numerical error at 0.90 pm/V in an entry of d.", "The remaining notes are on the crystal's structure and ground state.", "Without spin–orbit coupling, a narrow gap in r²SCAN of a compound of Sb, Te, Hg or Tl can be too wide as well as too narrow."]}, "run_times": {"this_property": ["Our DFT code, r²SCAN DFPT Raman tensors and χ⁽²⁾ with their ground state (3 atoms, 5×5×5 k-mesh, 8×8×8 non-uniform k-mesh for the field's response in a reduced basis): 2.1 min on 16 vCPUs (AMD EPYC)."]}}